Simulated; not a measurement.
{"formula": "B2O3", "space_group": "Cmc2_1", "property": "surface energy and band edges", "of": {"face": "(0 1 0)", "termination": "O, with B at 0.13 Å beneath it as cut"}, "method": {"name": "r²SCAN on a slab, with HSE06 for the band edges that are marked so", "program": "dft", "known_error": "In our tests on ten faces, ionisation energies were on average 0.4 eV off in HSE06 and 0.8 in r²SCAN, and up to 1.1 and 1.7 too low (MgO), and seven faces' affinities 0.3 and 0.4 eV off on average, and up to 0.9 and 1.2; the surface energy is untested."}, "notes": ["The band edges are the crystal's own, and leave out the face's states in the gap.", "The cut breaks 12.4 B–O (1.51 Å) bonds per nm², for the two new faces together.", "The slab is bare and stoichiometric. A learned potential (PET-OMat) chose its cut and starting positions, from which r²SCAN relaxed it, with its middle held. A reconstruction may have been missed.", "The remaining notes are on the crystal's structure and ground state.", "The measured crystal that matches it was made under high pressure, and may be only metastable at normal pressure.", "A real form can lie above another if it is made at high pressure or temperature. DFT can also misrank two forms, as r²SCAN puts rutile above anatase, and hcp Co above bcc.", "The gap in r²SCAN is typically 20 to 30% too narrow, by our tests."], "caution": "Some of these results are doubtful; see the notes after them.", "structure": {"cell": {"a": 7.809, "b": 4.617, "c": 4.132}, "sites": [["B", "8b", 0.1651, 0.1591, 0], ["O", "4a", 0, 0.2453, 0.9325], ["O", "8b", 0.2091, 0.1304, 0.3505]], "relaxed_in": "r²SCAN", "starting_structure": "a measured one from the Crystallography Open Database", "slab": {"atoms": 80, "thickness_A": 18.5, "surface_cell": {"a": 4.13, "b": 7.81, "gamma": 90.0}}}, "values": {"surface_energy_J_per_m2": 0.63, "ionisation_energy_eV": 8.27, "electron_affinity_eV": -1.09, "ionisation_energy_hse06_eV": 9.19, "electron_affinity_hse06_eV": -1.45, "gap_at_face_eV": 7.37, "empty_surface_states_below_conduction_bottom_eV": 1.99, "tensile_surface_stress_averaged_over_directions_N_per_m": 1.5, "outer_atoms_move_out_from_slab_middle_A": {"O": -0.04}}, "measured": ["Measured on B2O3 (phase not stated): mean surface energy 0.096 J/m² (solid)."], "ground_state": {"method": "r²SCAN", "program": "dft", "energy_above_hull_meV_per_atom": 11, "magnetic_order": "none"}, "notes_on_the_results": {"notes": ["The lowest of the face's empty states lies only 0.90 eV under the vacuum level, and so may reach well outside the face.", "The gap is wider than any in our tests, so the band edges may be off by more than in those.", "The remaining notes are on the crystal's structure and ground state.", "The crystal lies 11 meV per atom above another structure of this formula, a measured one (COD 1510796) in space group P3_121."]}, "run_times": {"this_property": ["The learned potential PET-OMat, first guess at the structure, which DFT may not use (10 atoms): 8 s on 4 vCPUs (Intel Xeon).", "The learned potential PET-OMat, screening and relaxations of candidate slabs, 3 runs (at most 128 atoms): from 97 s (1 face) to 9.7 min (12 faces) on 16 vCPUs (AMD EPYC), summing to 13 min.", "r²SCAN relaxation in a fixed cell, 3 runs (cell with vacuum, 5 steps): from 14 s to 33 s (both of those: 30 atoms, 16 k-points) on 4 vCPUs, summing to 74 s.", "r²SCAN single point, 6 runs: from 4 s (10 atoms, 175 k-points) to 44 s (50 atoms, 15 k-points, cell with vacuum) on 4 vCPUs, summing to 1.8 min.", "r²SCAN relaxation in a fixed cell, 3 runs (cell with vacuum): from 18 s (50 atoms, 16 k-points, 4 steps) to 26 s (80 atoms, 12 k-points, 5 steps) on 16 vCPUs (Intel Xeon), summing to 66 s.", "r²SCAN single point, 2 runs (cell with vacuum): 20 s (80 atoms, 15 k-points) and 28 s (50 atoms, 25 k-points) on 16 vCPUs (Intel Xeon).", "r²SCAN single point, 4 runs (cell with vacuum): from 13 s (30 atoms, 9 k-points) to 47 s (50 atoms, 25 k-points) on 4 vCPUs (Intel Xeon), summing to 95 s.", "r²SCAN single point with band energies, 3 runs (cell with vacuum): from 31 s (50 atoms, 25 k-points, bands at 33 k-points) to 51 s (80 atoms, 15 k-points, bands at 26 k-points) on 16 vCPUs (Intel Xeon), summing to 2.0 min.", "r²SCAN single point with band energies, 2 runs (10 atoms, bands at 1 k-point): 7 s (64 k-points) and 7 s (90 k-points) on 4 vCPUs (Intel Xeon).", "HSE06 single point with band energies (10 atoms, 64 k-points, bands at 4 k-points): 6 s on 16 vCPUs (AMD EPYC).", "HSE06 single point, 3 runs (cell with vacuum): from 15 s (30 atoms, 9 k-points) to 43 s (50 atoms, 6 k-points) on 16 vCPUs (Intel Xeon), summing to 80 s.", "Together these used 5.2 vCPU-hours.", "These runs were for 3 cuts of its faces together."]}}